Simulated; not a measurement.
{"formula": "Na2CaZrSi2O7F2", "space_group": "P2_1/c", "property": "point defect", "of": {"defect": "Al on Si's site", "site": ["Si", "4e", 0.3457, 0.6203, 0.8345]}, "method": {"name": "r²SCAN supercell at one k-point, searched from several starting structures in PBEsol, corrected for its size, and set against HSE06's band edges", "program": "VASP 6.6.1, with our DFT code for the band edges and the permittivity, and pydefect 0.10.1 for the correction", "known_error": "Twenty-four acceptors' levels were 0.26 eV from measured ones on average, and mostly too deep, and localised holes were up to 0.8 eV too deep; formation energies were 0.5 eV off for Schottky and Frenkel pairs, nearly all in halides, and a like calculation of neutral oxygen vacancies was 0.8 eV off."}, "notes": ["The remaining notes are on the crystal's structure and ground state.", "The gap in r²SCAN is typically 20 to 30% too narrow, by our tests."], "caution": "Some of these results are doubtful; see the notes after them.", "values": {"host_band_gap_eV": 6.73, "stable_charges": [0, -1], "further_charges_may_be_stable": true, "transition_levels": [{"charges": "0/-1", "above_valence_band_eV": 1.81, "below_conduction_band_eV": 4.93, "kind": "hole localised at the defect"}], "formation_energy_with_fermi_level_at_valence_band_top_eV": {"0": 1.73, "-1": 3.54}, "formation_energy_with_fermi_level_in_mid_gap_eV": 0.17, "growth_for_these_energies": {"favours_the_defect": "most", "chemical_potentials_from_elements_at_0_K_eV": {"Al": -6.76, "Si": -7.11}, "in_equilibrium_with": ["O₂ gas at 1000 K and 1 bar", "solid NaF from the Materials Project", "solid ZrO₂ from the Materials Project", "solid ZrSiO₄ from the Materials Project", "solid Ca₃Al₂Si₃O₁₂ from the Materials Project"]}, "unpaired_electrons": {"0": 1, "-1": 0}, "capture_of_a_carrier": {"charge_before": 0, "captures": "electron", "zero_phonon_line_eV": 4.93, "relaxation_energy_eV": 1.57, "mean_phonon_energy_meV": 72, "huang_rhys_factor": 21.8, "classical_barrier_to_nonradiative_capture_eV": 1.79, "emission_peak_if_radiative_eV": 3.35, "emission_width_at_300_K_eV": 0.84}}, "structure": {"cell": {"a": 7.276, "b": 10.495, "c": 10.018, "beta": 89.93}, "sites": [["Na", "4e", 0.1139, 0.0743, 0.1182], ["Na", "4e", 0.3721, 0.5648, 0.3781], ["Ca", "4e", 0.1278, 0.7017, 0.1076], ["Zr", "4e", 0.3735, 0.197, 0.3892], ["Si", "4e", 0.097, 0.1193, 0.6697], ["Si", "4e", 0.3457, 0.6203, 0.8345], ["O", "4e", 0.1253, 0.6507, 0.8382], ["O", "4e", 0.1343, 0.5194, 0.226], ["O", "4e", 0.1625, 0.143, 0.5156], ["O", "4e", 0.1666, 0.2363, 0.7648], ["O", "4e", 0.381, 0.0245, 0.2861], ["O", "4e", 0.4126, 0.6464, 0.9859], ["O", "4e", 0.4221, 0.7285, 0.7333], ["F", "4e", 0.1331, 0.611, 0.5168], ["F", "4e", 0.3742, 0.1267, 0.9879]], "relaxed_in": "r²SCAN", "starting_structure": "a measured one from the Crystallography Open Database"}, "ground_state": {"method": "r²SCAN", "program": "our DFT code", "energy_above_hull_meV_per_atom": 0, "magnetic_order": "none"}, "notes_on_the_results": {"notes": ["Charges from +1 to −1 were calculated, in a supercell of 120 atoms whose images lie 12.4 Å apart. There, at one mean-value k-point, away from Γ, VASP relaxed ten defect structures with PBEsol, and then, with r²SCAN, the best at each charge that the defect held. A relaxation stops, often at its first step in the second functional, once it is predicted to gain under 4 meV more in the first or 8 meV in the second, and that gain is counted. One that runs out of steps may have up to 50 meV left. The size correction (after Kumagai and Oba) uses a static permittivity of 7.4 to 13.1 by axis. Of two sites it is on the one that is lowest at a charge of −1, by 0.34 eV in PBEsol. Its other charges were started only there, and on another site its levels may differ.", "Aligned by the mean electrostatic potential, HSE06's valence-band top lies 0.81 eV below r²SCAN's, and its conduction-band bottom 0.40 eV above r²SCAN's, whose gap is 5.53 eV with the supercell's settings. Unless it is said below, a deep level stays put while those edges move, so its depth changes by that edge's shift.", "At the level (0/−1) the hole is localised on a single O (one with 1 Ca, 2 Na and 1 Si neighbours). Its energy is taken from the orbital that it empties, in the distorted cell with that orbital filled, since r²SCAN would spread it out, and moves with the valence-band top from r²SCAN to HSE06. It isn't known whether the defect can turn positive, since no starting structure put a second hole into the first one's distortion.", "At a charge of −1, it has 4 O at 1.73 Å, where Si had 4 O at 1.62 Å. At a charge of 0 the defect has the localised hole. 81% of its orbital is on one O, with 10% on another O nearby. The first O's bond to Si, of 1.59 Å, lengthens by 0.08 Å, its bond to Ca, of 2.25 Å, lengthens by 0.17 Å, and its 2 bonds to Na, of 2.33 to 2.47 Å, lengthen by between 0.08 and 0.51 Å. The O moves 0.34 Å relative to those neighbours.", "At a charge of 0 the defect can capture an electron from the conduction-band bottom, which frees 4.93 eV. The atoms then move, by 4.6 amu^½ Å in mass-weighted distance, and give 1.57 eV to phonons, so the emission peaks at 3.35 eV. Of that relaxation, 0.44 eV is the correction for the cell's size, mostly for the ions' polarisation beyond it. The motion and its forces are only those within the cell. By the forces that set off that motion, the phonons' mean energy is 72 meV, and so the Huang–Rhys factor is 22. That makes the band 0.79 eV wide at half its height in the cold, and 0.84 eV at 300 K. The two states' parabolas cross 1.8 eV up, which is the classical barrier to capture without light. Any error in HSE06's gap passes into these energies. Stiff modes rule the phonons' mean energy, so the Huang–Rhys factor is a lower bound. The electron is taken from its band's edge, though by this method it first traps itself in this crystal, by 1.04 eV, which would lower the zero-phonon line by as much. In our tests in GaN, this method's emission peaks were 0.15 to 0.9 eV too low.", "By this method a hole also traps itself in the perfect crystal, by 1.36 eV, so no more than the rest of its depth binds it to the defect.", "F₂ and O₂ are taken as no richer than at 1000 K and 1 bar, and all else is at 0 K. With the Fermi level less than 3.20 eV below the conduction-band bottom its energy is below zero, so it would form until it had pushed the Fermi level back.", "Only the nearest neighbours are listed, so longer bonds may be left out. HSE06 often makes so wide a gap too narrow, by a few tenths of an eV or, in the widest, by over 2 eV, so levels may lie further from one edge or both than is given, and one just inside the true gap may be missed. The edges' error also passes into the formation energies of charged states, and of those with a shallow or localised carrier."]}, "run_times": {"this_property": ["Our DFT code, r²SCAN single point (60 atoms, 16 k-points): 8 s on 16 vCPUs (AMD EPYC).", "Our DFT code, HSE06 single point with band energies (60 atoms, 12 k-points, bands at 3 k-points): 5.2 min on 32 vCPUs (Intel Xeon).", "Our DFT code, r²SCAN single point with band energies (60 atoms, 36 k-points, bands at 4 k-points): 39 s on 16 vCPUs (Intel Xeon).", "Our DFT code, r²SCAN DFPT Γ-point phonons, permittivity and Born charges with their ground state (60 atoms, 16 k-points, further k-points of its own for the field's response): 7.2 min on 16 vCPUs (Intel Xeon).", "pydefect, finite-size charge corrections, 16 runs: 2 to 3 s each on 4 vCPUs, summing to 40 s.", "Its runs, timed or not, include those on the perfect crystal, and any on an element, but not those behind its hull of competing phases."]}}